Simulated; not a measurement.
{"formula": "RbK2TaTe4", "space_group": "I-42m", "property": "band gap", "method": {"name": "HSE06, without phonons or spin–orbit coupling, but for the values that name the coupling", "program": "dft", "known_error": "In our tests on 150 semiconductors to which it gave 1 to 4 eV, HSE06 missed the measured gap by 0.3 eV on average, and was up to about 1 eV too narrow in ionic ones."}, "notes": ["The change that spin–orbit coupling makes to the gap is from HSE06 made self-consistent with it.", "In our tests on 16 gaps under 4 eV, HSE06 with the coupling was 0.2 eV narrower than measured on average, and it can be 1 eV narrower in an ionic crystal.", "Coordinates of k are in the reciprocal axes of the conventional cell."], "structure": {"cell": {"a": 8.451, "c": 8.755}, "sites": [["Rb", "2a", 0, 0, 0], ["K", "4c", 0, 0.5, 0], ["Ta", "2b", 0, 0, 0.5], ["Te", "8i", 0.1798, 0.1798, 0.3278]], "relaxed_in": "r²SCAN+rVV10", "starting_structure": "a calculated one from the Open Quantum Materials Database"}, "values": {"band_gap_eV": 1.86, "gap_type": "direct", "valence_top_at": "zone-boundary point k = (0, 0, 1)", "conduction_bottom_at": "zone-boundary point k = (0, 0, 1)", "least_direct_gap_eV": 1.86, "band_gap_with_spin_orbit_eV": 1.71, "least_direct_gap_with_spin_orbit_eV": 1.71}, "ground_state": {"method": "r²SCAN+rVV10", "program": "dft", "energy_above_hull_meV_per_atom": 26, "band_gap_eV": 1.44, "band_gap_with_spin_orbit_eV": 1.31, "magnetic_order": "none"}, "run_times": {"this_property": ["HSE06 single point with band energies, 2 runs (8 atoms): 17 s (16 k-points, bands at 1 k-point) and 56 s (75 k-points, bands at 3 k-points) on 16 vCPUs (Intel Xeon).", "HSE06+SOC single point with band energies (8 atoms, 16 k-points, bands at 1 k-point): 1.7 min on 16 vCPUs (Intel Xeon).", "Together these used 47 vCPU-minutes."]}}